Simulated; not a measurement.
{"formula": "YbI2", "space_group": "P-3m1", "property": "phonon spectrum", "method": {"name": "harmonic phonons by finite displacements in r²SCAN+rVV10", "program": "The DFT code for the forces and phonopy 4.13 for the interpolation, with our own scripts for the force constants and sums", "known_error": "In our tests of r²SCAN on insulators without moments, the highest optical frequency at Γ, without any longitudinal shift, was typically 1.3% from the measured one (91 crystals) and the entropy at 298 K 1.2% (62), with nine in ten within about 6 and 4%, but one soft polar mode was 30% too low."}, "notes": ["The force constants are from frozen waves at 8 distinct wavevectors, on a superlattice that is at least 13 Å across.", "The LO–TO splitting is from Born charges and ε∞ found by perturbation theory with r²SCAN.", "The optical frequencies at Γ are without the shift of the longitudinal modes.", "The sums over the modes are given whether or not the crystal survives to each temperature, and leave out anharmonicity and thermal expansion.", "An instability between the calculated wavevectors could be missed, as could a weak one to a uniform strain.", "The Debye temperature is that of a Debye spectrum with the same mean frequency, and can lie far from the usual one, which rests on the sound waves.", "The dispersion's lines are in the reciprocal axes of the conventional cell, and run from Γ up to the wave that doubles the primitive cell. A point with * is interpolated, which is least sure for the lowest branches, and can make a real mode imaginary. At ζ = 0 the longitudinal modes have their shift for that direction.", "The values leave out spin–orbit coupling.", "The remaining notes are on the crystal's structure and ground state.", "r²SCAN binds trivalent Yb too weakly, by about 0.6 eV for each Yb atom beyond its usual error, and divalent YbCl₂ by 0.4, in our tests against measurement.", "r²SCAN puts ytterbium's filled 4f states too high, so the real gap may be much wider than r²SCAN's.", "The ground state's two gaps alone don't show whether spin–orbit coupling has inverted the bands.", "With spin–orbit coupling a gap in r²SCAN+rVV10 is usually too narrow, unless the bands are inverted, so it needn't be nearer the real one than the gap without."], "values": {"has_imaginary_modes": false, "highest_frequency_cm-1": 136, "optical_frequencies_at_gamma_cm-1": [78, 78, 98, 98, 102, 125], "highest_longitudinal_frequency_at_gamma_cm-1": 134, "frequencies_at_zone_boundary_cm-1": {"A": [16, 16, 30, 75, 75, 95, 99, 99, 136], "L": [34, 39, 61, 78, 86, 98, 101, 107, 121], "M": [38, 42, 62, 75, 87, 95, 102, 107, 123]}, "dispersion_cm-1": {"(ζ, 0, 0)": {"ζ = 0": [0, 0, 0, 78, 78, 98, 102, 120, 125], "ζ = 1/8*": [12, 16, 26, 78, 81, 99, 100, 120, 122], "ζ = 1/4": [24, 29, 48, 77, 86, 96, 100, 112, 123], "ζ = 3/8*": [34, 38, 59, 76, 87, 94, 101, 107, 123], "ζ = 1/2": [38, 42, 62, 75, 87, 95, 102, 107, 123]}, "(ζ, ζ, 0)": {"ζ = 0": [0, 0, 0, 78, 78, 98, 102, 120, 125], "ζ = 1/6*": [25, 37, 50, 81, 82, 94, 104, 112, 121], "ζ = 1/4": [33, 49, 58, 83, 85, 92, 105, 110, 118], "ζ = 1/3*": [34, 56, 56, 86, 86, 93, 103, 114, 114], "ζ = 1/2": [38, 42, 62, 75, 87, 95, 102, 107, 123]}, "(0, 0, ζ)": {"ζ = 0": [0, 0, 0, 78, 78, 98, 98, 102, 134], "ζ = 1/8*": [6, 6, 11, 78, 78, 98, 98, 101, 134], "ζ = 1/4*": [11, 11, 21, 77, 77, 98, 98, 99, 135], "ζ = 3/8*": [15, 15, 28, 76, 76, 96, 99, 99, 135], "ζ = 1/2": [16, 16, 30, 75, 75, 95, 99, 99, 136]}}, "density_of_states": {"bin_width_cm-1": 10, "percent_of_modes": [0, 2, 6, 11, 6, 7, 2, 9, 13, 13, 15, 10, 6, 0]}, "mean_frequency_cm-1": 79, "mean_frequency_by_element_cm-1": {"Yb": 77, "I": 80}, "debye_temperature_of_the_mean_frequency_K": 152, "widest_gap_cm-1": 13, "branch_groups": [{"branches": 3, "range_cm-1": [0, 62], "kinetic_energy_percent": {"I": 52, "Yb": 48}}, {"branches": 6, "range_cm-1": [75, 136], "kinetic_energy_percent": {"I": 74, "Yb": 26}}], "zero_point_energy_meV_per_atom": 14.7, "vibrational_free_energy_meV_per_atom": {"50 K": 12, "100 K": 2, "200 K": -34, "298 K": -82, "600 K": -274, "1000 K": -590}, "vibrational_entropy_J_per_K_mol_atoms": {"50 K": 12.3, "100 K": 25.9, "200 K": 42.1, "298 K": 51.8, "600 K": 69.2, "1000 K": 81.9}, "isochoric_heat_capacity_J_per_K_mol_atoms": {"50 K": 16.3, "100 K": 22.1, "200 K": 24.2, "298 K": 24.6, "600 K": 24.9, "1000 K": 24.9}, "isochoric_specific_heat_at_298_K_J_per_g_K": 0.173, "mean_on_site_force_constant_N_per_m": {"Yb": 74, "I": 54}, "rms_displacement_along_one_axis_at_298_K_Å": {"Yb": 0.145, "I": 0.145}, "rms_displacement_along_one_axis_at_0_K_Å": {"Yb": 0.042, "I": 0.046}, "rms_displacement_by_axis_at_298_K_Å": {"Yb": {"c": 0.17, "perpendicular to c": 0.131}, "I": {"c": 0.146, "perpendicular to c": 0.144}}}, "structure": {"cell": {"a": 4.402, "c": 6.983}, "sites": [["Yb", "1a", 0, 0, 0], ["I", "2d", "1/3", "2/3", 0.256]], "relaxed_in": "r²SCAN+rVV10", "starting_structure": "a calculated one from the Materials Project"}, "ground_state": {"method": "r²SCAN+rVV10", "program": "dft", "energy_above_hull_meV_per_atom": 0, "magnetic_order": "none"}, "notes_on_the_results": {"notes": ["The zone's boundary is listed only where a wave doubles the cell. The softest mode there has 57% of its kinetic energy on I and 43% on Yb, and moves the atoms mostly perpendicular to c."]}, "run_times": {"this_property": ["r²SCAN+rVV10 single point, 5 runs (3 atoms, 576 k-points): 14 to 40 s each on 4 vCPUs (AMD EPYC), summing to 2.8 min.", "r²SCAN+rVV10 single point, 22 runs: from 18 s (6 atoms, 288 k-points) to 50 s (12 atoms, 144 k-points) on 16 vCPUs (AMD EPYC), summing to 12 min.", "r²SCAN DFPT permittivity and Born charges with their ground state (3 atoms, 240 k-points, 672-point k-mesh for the field's response in a reduced basis, 960-point k-mesh for the sum of the electric susceptibility): 6.0 min on 4 vCPUs (AMD EPYC).", "phonopy, phonon spectrum and thermal properties from given force constants (3 atoms): 2 s on 4 vCPUs (AMD EPYC).", "phonopy, phonon density of states from given force constants (3 atoms): 2 s on 4 vCPUs (AMD EPYC).", "phonopy, phonon dispersion from given force constants (3 atoms): 2 s on 4 vCPUs (AMD EPYC).", "Together these used 3.8 vCPU-hours."]}}